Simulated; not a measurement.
{"what": "The passage of one Pt atom through monolayer 1T-ZrS₂ with one S vacancy in the upper face.", "series": ["Metals through monolayer 1T-ZrS₂ with one S vacancy in the upper face (the metal changes)", "Pt through openings in monolayer 1T-ZrS₂ (the opening changes)", "Pt through sheets with one chalcogen vacancy in the upper face (the sheet changes)"], "method": "Plane-wave PAW DFT in our DFT code, with a smooth cutoff about 570 eV, Gaussian smearing of 0.01 eV, a dipole correction and a search for lower electronic states at each minimum and top. Structures, and every value that names no other method, are from r²SCAN+rVV10 on Γ alone, at its own lattice constant. The values of HSE06+rVV10, rev-vdW-DF2, RPBE are single points at those structures, and not their own minima or saddles. HSE06's rVV10 has our DFT code's own fitted damping. RPBE has no dispersion. Each value under energies includes the change that r²SCAN+rVV10 gave on a Γ-centred 3×3 k-mesh. The periodic cell is neutral, with one guest, and the sheet free-standing, with no substrate, metal film or field. Energies are static, with no zero-point or thermal terms, and with collinear spin and no spin–orbit coupling.", "search": "The learned potential PET-MAD-S 1.6 proposed the structures: it dropped the atom on up to ten spots of each face (or of one, where they're alike) and put it at 16 random places in the sheet, all within 2.7 Å of the defect's middle, and relaxed 11 ways through, of which 1 had its minima relaxed in DFT. The minima and tops given here were then relaxed in r²SCAN+rVV10, with every atom free and the cell fixed, the tops by a climbing elastic band. The atom was also dropped into the widest channel in r²SCAN+rVV10 itself. The path is the lowest over all those hops, which may be joined through copies by symmetry. Hops that looked far lower than the highest weren't climbed. No path was tried on which the atom stays behind in place of one of the sheet's, so a lower route may exist.", "lab_check": "The barriers are unchecked, as we found no measured one for a metal's passage through a known opening. Against related measurements, mostly on supported sheets or bulk crystals, r²SCAN+rVV10 missed two of our marks. Taking a top under the free atom's energy plus 0.3 eV as passable, it gave 4 of 5 reported outcomes (3 of them inferred with DFT's help), but not the only one that was blocked, Au at bilayer silica. For K on graphene it gave a binding 46% (0.46 eV) stronger, and a height just over 7% lower, than those on graphite, against marks of 25% and 7%. It met our marks on 6 bond lengths in graphene's holes (1.2% off on average; 4 are EXAFS fits of N-doped carbon powders) and on adatoms' sites and magnetism (5 of 6 right, but not Co's site).", "known_errors": "The search can miss a lower path or minimum. A second one, with other random starts and twice the effort, moved 5 of 58 random cases' barriers by over 0.1 eV: one down by 0.4 eV (53%), and four up by 8 to 14%. Another learned potential led DFT to a barrier over 0.1 eV lower in 2 of 27 (by 4 to 5%), and to such a deeper minimum in 1 of 28 (by 7% of its binding). Cells about twice as large moved 10 barriers by 0.05 eV on average (1.5% of their mean, but 45% of the smallest), and their binding energies by up to 7%, though the cases that depend most on the k-mesh weren't among them. In 4 cases VASP, on the same structures, differed by up to 0.02 eV in the barrier (at most 8%) and up to 0.13 eV in the binding energy (29% of that one).", "definitions": "A minimum counts if the guest has pulled none of the sheet's atoms from its place and lies within 3.5 Å of the defect's axis, or else only where no other was found. A landing is the lowest such one that an atom dropped from that side relaxed into, which can lie within the sheet, or at which the proposed paths stopped at over 1.9 Å from the middle on that side, if the way from there has the same top. A barrier is the path's top over that landing, so it leaves out the energy to get away again afterwards. The binding energy is the free atom's and the empty sheet's, less that of the deepest minimum that counts, which needn't lie on the path. A height is over the sheet's middle plane, as that lies about the atom. The solid metal is fcc Pt.", "empty_sheet": {"cell": "Zr16S31", "unstrained_lattice_constant_A": 3.678, "faces_are_alike": false, "widest_straight_channel_radius_to_the_nuclei_A": 2.06, "cell_moment_muB": {"r²SCAN+rVV10": 0.0, "HSE06+rVV10": 0.0, "rev-vdW-DF2": 0.0, "RPBE": 0.0}, "highest_filled_and_lowest_empty_level_from_the_upper_vacuum_eV": {"r²SCAN+rVV10": [-5.3, -5.15], "HSE06+rVV10": [-5.33, -5.0]}, "about": "This is the lowest form that was found from starts near the plain cut. One whose atoms have hopped to other sites could be lower.", "largest_move_as_the_opening_relaxed_A": 0.44}, "free_atom_moment_muB": {"r²SCAN+rVV10": 2.0, "HSE06+rVV10": 2.0, "rev-vdW-DF2": 2.0, "RPBE": 2.0}, "energies": {"barrier_from_above_eV": {"r²SCAN+rVV10": 2.57, "HSE06+rVV10": 2.5, "rev-vdW-DF2": 2.43, "RPBE": 2.6}, "barrier_from_below_eV": {"r²SCAN+rVV10": 1.07, "HSE06+rVV10": 1.06, "rev-vdW-DF2": 1.11, "RPBE": 1.4}, "binding_energy_eV": {"r²SCAN+rVV10": 6.97, "HSE06+rVV10": 6.68, "rev-vdW-DF2": 6.63, "RPBE": 5.5}, "top_over_the_free_atom_eV": {"r²SCAN+rVV10": -4.39, "HSE06+rVV10": -4.18, "rev-vdW-DF2": -4.19, "RPBE": -2.9}, "deepest_minimum_over_the_solid_metal_eV": {"r²SCAN+rVV10": -0.86}, "top_over_the_solid_metal_eV": {"r²SCAN+rVV10": 1.72}, "deepest_minimum_over_an_adatom_on_the_perfect_sheet_eV": {"r²SCAN+rVV10": -1.99, "HSE06+rVV10": -1.87, "rev-vdW-DF2": -1.67, "RPBE": -1.54}, "top_over_an_adatom_on_the_perfect_sheet_eV": {"r²SCAN+rVV10": 0.58, "HSE06+rVV10": 0.62, "rev-vdW-DF2": 0.76, "RPBE": 1.06}}, "agreement": {"barrier_from_above": "The 4 functionals span 0.17 eV (7% of r²SCAN+rVV10's value), and agree on the sign.", "binding_energy": "The 4 functionals span 1.47 eV (21% of r²SCAN+rVV10's value), and agree on the sign.", "top_over_the_free_atom": "The 4 functionals span 1.49 eV (34% of r²SCAN+rVV10's value), and agree on the sign."}, "rates": {"about": "log₁₀ of the passages a second of an atom at the upper landing, by Arrhenius's law with an assumed, and not calculated, attempt frequency of 10¹³ per second. It leaves out getting away on the far side, and the atom's leaving by easier ways.", "at_100_C": {"r²SCAN+rVV10": -21.7, "HSE06+rVV10": -20.8, "rev-vdW-DF2": -19.8, "RPBE": -22.1, "spread_in_decades": 2.3}, "at_400_C": {"r²SCAN+rVV10": -6.2, "HSE06+rVV10": -5.7, "rev-vdW-DF2": -5.2, "RPBE": -6.5, "spread_in_decades": 1.3}}, "landing_from_above": {"height_A": 1.54, "nearest_neighbours_A": {"Zr": [2.64, 2.64, 2.64]}, "guest_hirshfeld_moment_muB": 0.0, "guest_bader_charge_e": -0.91, "largest_move_of_a_sheet_atom_A": 0.37, "cell_moment_muB": {"r²SCAN+rVV10": 0.0, "HSE06+rVV10": 0.0, "rev-vdW-DF2": 0.0, "RPBE": 0.0}, "highest_filled_and_lowest_empty_level_from_the_upper_vacuum_eV": {"r²SCAN+rVV10": [-6.76, -5.11], "HSE06+rVV10": [-7.11, -4.96]}}, "landing_from_below": {"height_A": -1.33, "nearest_neighbours_A": {"S": [2.35, 2.35, 2.35], "Zr": [2.7, 2.71, 2.71]}, "guest_hirshfeld_moment_muB": 0.0, "guest_bader_charge_e": -0.5, "largest_move_of_a_sheet_atom_A": 0.36, "cell_moment_muB": {"r²SCAN+rVV10": 0.0, "HSE06+rVV10": 0.0, "rev-vdW-DF2": 0.0, "RPBE": 0.0}, "about_the_moments": "On the finer k-mesh r²SCAN+rVV10 gives the cell 0.42 μB, so these moments, and the splitting of any levels, come partly from the coarser one.", "highest_filled_and_lowest_empty_level_from_the_upper_vacuum_eV": {"r²SCAN+rVV10": [-5.44, -5.15], "HSE06+rVV10": [-5.47, -4.99]}}, "top_of_the_path": {"height_A": 0.11, "nearest_neighbours_A": {"Zr": [2.49, 2.49, 2.5]}, "guest_hirshfeld_moment_muB": 0.0, "guest_bader_charge_e": -0.89, "largest_move_of_a_sheet_atom_A": 0.39, "cell_moment_muB": {"r²SCAN+rVV10": 0.0, "HSE06+rVV10": 0.0, "rev-vdW-DF2": 0.0, "RPBE": 0.0}, "highest_filled_and_lowest_empty_level_from_the_upper_vacuum_eV": {"r²SCAN+rVV10": [-5.84, -5.35], "HSE06+rVV10": [-5.96, -5.22]}, "energy_of_bending_the_sheet_alone_eV": 1.28}, "path": {"about": "From above to below, in r²SCAN+rVV10, without the finer mesh. Energies count from the landing from above, and the images' include the smearing's entropy.", "steps": [{"minimum_eV": 0.0, "height_A": 1.54, "nearest_neighbours_A": {"Zr": [2.64, 2.64, 2.64]}}, {"hop": "climbed", "top_eV": 2.64, "images_height_A": [1.54, 1.21, 0.11, -0.63, -1.12, -1.34], "images_eV": [0.0, 0.5, 2.64, 1.88, 1.43, 1.32], "images_cell_moment_muB": [0, 0, 0, 0, 0, 0]}, {"minimum_eV": 1.32, "height_A": -1.33, "nearest_neighbours_A": {"S": [2.35, 2.35, 2.35], "Zr": [2.7, 2.71, 2.71]}}], "crosses_this_far_from_the_axis_A": 0.0}, "structures": {"about": "Cartesian positions in Å, from r²SCAN+rVV10, of the guest and of 24 of the sheet's atoms about its way.", "cell": [[14.714, 0.0, 0.0], [-7.357, 12.742, 0.0], [0.0, 0.0, 17.0]], "empty": ["Zr -2.12 1.22 -0.30", "S -1.79 -1.03 -1.42", "S -1.84 3.08 1.37", "S -3.85 2.22 -1.59", "Zr 0.00 -2.44 -0.30", "S 1.75 -3.13 1.37", "S 0.00 -4.44 -1.59", "Zr 2.12 1.22 -0.30", "S 3.59 0.05 1.37", "S 1.79 -1.03 -1.42", "Zr 0.00 4.25 0.01", "S 1.84 3.08 1.37", "S 0.00 2.06 -1.42", "S -1.85 5.32 -1.41", "Zr 3.68 -2.12 0.01", "S 3.68 -4.26 -1.41", "S 5.53 -1.05 -1.41", "S 3.85 2.22 -1.59", "S 1.85 5.32 -1.41", "S -3.59 0.05 1.37", "S -5.53 -1.05 -1.41", "Zr -3.68 -2.12 0.01", "S -1.75 -3.13 1.37", "S -3.68 -4.26 -1.41"], "landing_from_above": ["Pt 0.00 0.00 1.45", "Zr -1.83 1.05 -0.13", "S -1.88 -1.08 -1.55", "S -1.80 3.13 1.41", "S -3.73 2.15 -1.44", "Zr 0.00 -2.11 -0.14", "S 1.81 -3.13 1.41", "S 0.00 -4.31 -1.45", "Zr 1.83 1.05 -0.14", "S 3.61 0.00 1.41", "S 1.88 -1.09 -1.55", "Zr 0.00 4.25 -0.03", "S 1.81 3.13 1.41", "S 0.00 2.17 -1.55", "S -1.87 5.31 -1.43", "Zr 3.68 -2.12 -0.03", "S 3.67 -4.27 -1.43", "S 5.53 -1.04 -1.43", "S 3.73 2.15 -1.45", "S 1.86 5.31 -1.43", "S -3.61 0.00 1.41", "S -5.53 -1.04 -1.43", "Zr -3.67 -2.12 -0.03", "S -1.81 -3.13 1.41", "S -3.67 -4.27 -1.43"], "landing_from_below": ["Pt 0.00 0.00 -1.50", "Zr -2.10 1.21 -0.30", "S -2.03 -1.17 -1.64", "S -1.83 3.07 1.37", "S -3.84 2.22 -1.59", "Zr 0.00 -2.42 -0.30", "S 1.74 -3.12 1.37", "S 0.00 -4.44 -1.59", "Zr 2.10 1.21 -0.30", "S 3.58 0.05 1.37", "S 2.03 -1.17 -1.65", "Zr 0.00 4.24 -0.02", "S 1.83 3.07 1.37", "S 0.00 2.35 -1.65", "S -1.88 5.35 -1.38", "Zr 3.67 -2.12 -0.02", "S 3.70 -4.30 -1.38", "S 5.58 -1.05 -1.38", "S 3.84 2.22 -1.59", "S 1.88 5.35 -1.38", "S -3.58 0.05 1.37", "S -5.58 -1.05 -1.38", "Zr -3.67 -2.12 -0.02", "S -1.74 -3.12 1.37", "S -3.70 -4.30 -1.38"], "top_of_the_path": ["Pt 0.03 0.02 0.05", "Zr -2.17 1.19 0.08", "S -1.94 -1.12 -1.34", "S -1.85 3.24 1.47", "S -3.80 2.18 -1.47", "Zr -0.05 -2.47 0.08", "S 1.88 -3.22 1.47", "S -0.01 -4.38 -1.47", "Zr 2.13 1.23 -0.54", "S 3.62 0.11 1.26", "S 1.89 -1.17 -1.54", "Zr 0.03 4.22 -0.07", "S 1.91 3.08 1.25", "S -0.06 2.22 -1.54", "S -1.86 5.34 -1.43", "Zr 3.66 -2.08 -0.07", "S 3.69 -4.28 -1.43", "S 5.57 -1.07 -1.45", "S 4.01 2.31 -1.69", "S 1.86 5.36 -1.45", "S -3.76 0.02 1.55", "S -5.53 -1.06 -1.36", "Zr -3.68 -2.12 0.07", "S -1.86 -3.27 1.55", "S -3.68 -4.26 -1.36"]}, "run_times": ["relaxation with r²SCAN+rVV10 in our DFT code (3 atoms): 7 s on 8 vCPUs (AMD EPYC).", "starting structures, relaxed by the learned potential PET-MAD-S 1.6 (47 atoms): 32 s on 4 vCPUs (AMD EPYC).", "r²SCAN+rVV10 relaxations in our DFT code, with searches for lower electronic states, 24 runs (47 to 48 atoms): 45 to 276 s each on 16 vCPUs (AMD EPYC, Intel Xeon).", "a search for resting places and paths, by the learned potential PET-MAD-S 1.6 (48 atoms): 251 s on 8 vCPUs (AMD EPYC).", "r²SCAN+rVV10 climbing elastic band in our DFT code, with a search for lower electronic states at its top (48 atoms): 226 s on 16 vCPUs (AMD EPYC).", "single points in our DFT code, with searches for lower electronic states, by r²SCAN+rVV10, rev-vdW-DF2, RPBE, 5 runs (1 to 48 atoms): 229 to 574 s each on 16 vCPUs (AMD EPYC).", "HSE06+rVV10 single point in our DFT code, started from r²SCAN+rVV10's, with searches for lower electronic states, 5 runs (1 to 48 atoms): 24 to 45 s each on one H200.", "single points in our DFT code, with searches for lower electronic states, by r²SCAN+rVV10 (47 atoms): 319 s on 16 vCPUs (AMD EPYC).", "r²SCAN+rVV10 relaxation of the solid metal in our DFT code (1 atoms): 10 s on 8 vCPUs (AMD EPYC)."]}